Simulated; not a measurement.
{"formula": "Nb4N5", "space_group": "I4/m", "property": "dilute substitutional solute", "of": {"solute": "Cu"}, "method": {"name": "r²SCAN supercell, relaxed in a fixed cell and corrected for its strain", "program": "dft", "known_error": "In pure non-magnetic metals, plain r²SCAN missed 22 measured heats of solution by 0.13 eV on average and up to 0.5, 32 changes of volume by 0.6 Å³ and up to 3.8, with transition metals' the worst, and 18 bindings with a vacancy by 0.07 eV and up to 0.2, and all three heats at saturation were 0.3 to 0.7 eV too high; no compound was checked."}, "notes": ["One atom of Cu took the place of one of Nb or N in a supercell of 72 atoms that repeats every 9.7 Å, and the atoms were relaxed in the fixed cell. Each of three unlike sites was calculated.", "An element's sites are numbered in the order in which the structure lists them."], "structure": {"cell": {"a": 6.879, "c": 4.28}, "sites": [["Nb", "8h", 0.1051, 0.2837, 0], ["N", "2a", 0, 0, 0], ["N", "8h", 0.1921, 0.5927, 0]], "relaxed_in": "r²SCAN", "starting_structure": "a measured one from the Crystallography Open Database"}, "values": {"replaces": "Nb", "heat_of_solution_from_its_element_eV": 1.28, "chemical_potential_of_the_replaced_atom_for_that_heat_from_its_element_eV": -2.73, "heat_of_solution_at_saturation_eV": 1.28, "change_of_volume_Å3_per_solute_atom": 0.5}, "ground_state": {"method": "r²SCAN", "program": "dft", "energy_above_hull_meV_per_atom": 26, "magnetic_order": "none"}, "notes_on_the_results": {"notes": ["Its heat of solution on Nb is 1.28 eV, counted from fcc Cu (space group Fm-3m). By these energies the host lies above a mixture of other phases, and so can't grow in equilibrium. The conditions that those would set stand in for its growth, with a chemical potential, counted from the element at 0 K, of −2.73 eV for Nb. Those conditions are richer in its gas than 1 bar at 1000 K, so that limit isn't kept here. The heat would be 3.17 eV on N2 and 4.27 eV on N1. None of the compounds of Cu that were calculated would form first in that growth, so the heat at saturation is the same. The higher the heat at saturation, the less dissolves. The host lies 26 meV per atom above its competing phases of other formulas, and is taken as level with them for the chemical potentials, which is a convention: setting them by the host and some of those phases could move a heat by many times that much.", "With the Cu on Nb, relaxing moves the nearest atoms: 6 N by 0.01 to 0.18 Å outwards. The Cu ends 0.34 Å off the site, and as nearest neighbours has 6 N at 1.95 to 2.60 Å. By the cell's stress and the host's bulk modulus, each atom of Cu would swell the crystal by 0.5 Å³, or 5% of a mean atom's volume. The Cu has next to no moment.", "On N2 the Cu would change the volume by +3.0 Å³, ends 1.51 Å off the site, and has 4 N at 2.24 to 2.38 Å and 2 Nb at 2.64 Å. On N1 it would change the volume by +6.5 Å³, ends 1.25 Å off the site, and has 4 N at 2.35 Å and 4 Nb at 2.67 Å.", "No site between the atoms was calculated. Each cell was relaxed again after the Cu had been pushed 0.3 Å off its place, so that no symmetry could hold it. That lowered the cell's energy by 1.49 eV for the lone Cu on N1, and the results above are for that form. A lower form may still have been missed. Zero-point motion and the entropy of vibrations are left out."]}, "run_times": {"this_property": ["Choice of a supercell: 3 s on 16 vCPUs (AMD EPYC).", "r²SCAN single point (9 atoms, 1,600 k-points): 28 s on 16 vCPUs (Intel Xeon).", "r²SCAN single point, 10 runs: from 27 s (9 atoms, 1,600 k-points) to 4.5 min (72 atoms, 200 k-points) on 16 vCPUs (AMD EPYC), summing to 14 min.", "r²SCAN relaxation in a fixed cell, 10 runs (72 atoms, 3×3×3 k-mesh): from 15 s (5 steps) to 2.0 min (11 steps) on 16 vCPUs (AMD EPYC), summing to 12 min.", "Together these used 7.3 vCPU-hours.", "Its runs, timed or not, include those on the perfect crystal, but not any shared ones behind its elements' energies and its competing phases."]}}